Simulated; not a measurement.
{"formula": "Na4CaFe4(PO4)6", "space_group": "C2", "property": "magnetic ground state among collinear orders", "method": {"name": "r²SCAN+U (U = 2.5 eV on Fe)", "program": "dft", "known_error": "On oxides and halides with a U in our tests, it told rightly whether a magnet has a net moment or is an antiferromagnet in 158 of 184, missed measured ordered moments by 0.3 μB on average, and gave an order to 10 of 11 that really have none. Its competing phases and elements may have used any of our builds. Put on one zero, their energies agreed within 0.13 meV per atom in nine of ten, but about one magnetic run in fifty ended in another state."}, "notes": ["The moments are spins alone, and a site's is that within a sphere whose radius is about 0.4 of its atom's shortest bond.", "A label such as Fe1 counts that element's sites, in the structure's order.", "In our tests on oxides, the gap in r²SCAN with a U missed measured ones by 0.5 eV on average, and was about as often too wide as too narrow."], "caution": "Some of these results are doubtful; see the notes after them.", "values": {"magnetic_order": "antiferromagnetic", "kind_of_order_is_decided_in_this_method": true, "net_moment_μB_per_formula_unit": 0.0, "site_moments_μB": {"Fe1": [4.02, -4.02], "Fe2": [4.0, -4.0], "O1": [0.08, -0.08], "O2": [0.05, -0.05], "O3": [0.05, -0.05], "O4": [0.08, -0.08], "O7": [0.08, -0.08], "O8": [0.08, -0.08], "O9": [0.09, -0.09], "O10": [0.09, -0.09], "O11": [0.1, -0.1], "O12": [0.1, -0.1]}, "list_of_orders": [{"order": "the ground state's order (spins opposed in none of the Fe1–Fe2 pairs at 3.18 Å, all at 5.00 Å, half at 5.03 Å and all of the Fe1–Fe1 pairs at 5.66 Å)", "energy_meV_per_magnetic_atom": -14.9}, {"order": "spins opposed in none of the Fe1–Fe2 pairs at 3.18 Å, none at 5.00 Å, all at 5.03 Å and all of the Fe1–Fe1 pairs at 5.66 Å", "energy_meV_per_magnetic_atom": -14.3}, {"order": "spins opposed in none of the Fe1–Fe2 pairs at 3.18 Å, all at 5.00 Å, all at 5.03 Å and all of the Fe1–Fe1 pairs at 5.66 Å", "energy_meV_per_magnetic_atom": -13.6}, {"order": "spins opposed in all of the Fe1–Fe2 pairs at 3.18 Å, none at 5.00 Å, all at 5.03 Å and all of the Fe1–Fe1 pairs at 5.66 Å", "energy_meV_per_magnetic_atom": -10.7}, {"order": "parallel spins", "energy_meV_per_magnetic_atom": 0}]}, "structure": {"cell": {"a": 12.231, "b": 12.531, "c": 6.412, "beta": 113.89}, "sites": [["Na", "2a", 0, 0, 0], ["Na", "2a", 0, 0.2742, 0], ["Na", "4c", 0.0012, 0.7735, 0.2471], ["Ca", "2b", 0, 0.531, 0.5], ["Fe", "4c", 0.2201, 0.1155, 0.8878], ["Fe", "4c", 0.2298, 0.4262, 0.3921], ["P", "2a", 0, 0.5453, 0], ["P", "2b", 0, 0.9966, 0.5], ["P", "4c", 0.2466, 0.1668, 0.3861], ["P", "4c", 0.2469, 0.3727, 0.8844], ["O", "4c", 0.0529, 0.0656, 0.7155], ["O", "4c", 0.0554, 0.472, 0.2115], ["O", "4c", 0.0941, 0.6168, 0.9666], ["O", "4c", 0.0951, 0.9211, 0.4779], ["O", "4c", 0.1215, 0.6793, 0.5594], ["O", "4c", 0.1249, 0.8532, 0.0727], ["O", "4c", 0.1788, 0.1086, 0.1573], ["O", "4c", 0.1802, 0.4328, 0.655], ["O", "4c", 0.1797, 0.2674, 0.8778], ["O", "4c", 0.1857, 0.2761, 0.3671], ["O", "4c", 0.2364, 0.4451, 0.0754], ["O", "4c", 0.2338, 0.0979, 0.5788]], "relaxed_in": "r²SCAN+U (U = 2.5 eV on Fe)", "starting_structure": "a calculated one from the Materials Project"}, "ground_state": {"method": "r²SCAN+U", "program": "dft", "energy_above_hull_meV_per_atom": 0}, "notes_on_the_results": {"notes": ["By their coarse meshes of k-points, the list's energies can be several meV off.", "Spins are parallel out to 3.18 Å, and opposed in all of the Fe1–Fe2 pairs at 5.00 Å and in half at 5.03 Å.", "This is the lowest state found from 20 collinear starts. The list's distances and energies, per Fe, are from rougher runs with fewer k-points, on the structure relaxed from parallel spins. With the full k-points, and relaxed only where that promised a gain, this state lies 14.9 meV per Fe below parallel spins. Relaxing this order promised next to no gain, so its structure is the one to which the parallel start relaxed. The list leaves out further states, from −12.8 up."]}}